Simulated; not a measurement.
{"formula": "TlInThCl6", "space_group": "P-31c", "property": "orbital make-up of the electronic states", "method": {"name": "r²SCAN+rVV10, with Löwdin's projections of the states", "program": "our DFT code", "known_error": "In our tests on 61 crystals, our DFT code and VASP agreed within 0.05 eV on a centre and 1 point on a share nine times in ten, but another choice of orbitals often changes a share by 10 to 60% of itself, and typically moves a centre by 0.1 eV, or by 0.3 for an early metal's d and 0.7 for a metal's p."}, "notes": ["Our DFT code projects the states on free atoms' orbitals, made orthogonal by Löwdin's method, and our own script averages over energy, so counts and shares are approximate.", "A shell's centre is the mean energy of the middle 80% of its filled states, over all its element's atoms, and its marks are the means around their 10% and 90% points. Its count includes its share of the bonds, so a formally empty shell has one too.", "Energies are from the valence-band top, and states are counted down to −12 eV, or −17 for Tl 6s, Tl 6p, In 5s, In 5p, Th 6d and Cl 3p. A shell may have gaps between its marks, so its centre is a mean and needn't be a level. Weight in a distant band can pull a mark far out, and the centre too.", "The shares of the highest filled and the lowest empty state are means over any states that are degenerate with them. Those within 0.3 eV can differ, since a flatter band nearby can outweigh that state.", "In reality the 5f states of Th are much changed by spin–orbit coupling and by correlation, which are left out, so their figures are only a rough guide.", "The rest of the states lies in shells that aren't named, such as most elements' outer s, or in no orbital, as between the atoms. Most metals' empty p shells aren't projected on, so their neighbours' counts and shares take in part of that weight.", "The d shell of Th is wide enough to take in part of the neighbours' states, so its weight in the filled states can be too high.", "The f shell of Th is empty in the free atom, so its count is mixed in from other states, and its weight in the filled states depends much on the projection.", "r²SCAN puts the empty f levels of Th too low, so their share of the lowest empty states can be too high.", "These states are calculated without spin–orbit coupling, which would split In 5p, Th 5f, Th 6d and Tl 6p.", "The remaining notes are on the crystal's structure and ground state.", "Without spin–orbit coupling, the gap in r²SCAN+rVV10 of a halide of Tl or Pb is typically about 10% too narrow.", "With spin–orbit coupling a gap in r²SCAN+rVV10 is usually too narrow, so it needn't be nearer the real one than the gap without."], "values": {"filled_shells": {"Tl 6s": {"electrons_per_atom": 2.0, "centre_eV": -3.41, "lower_mark_eV": -4.8, "upper_mark_eV": -1.0}, "Tl 6p": {"electrons_per_atom": 0.6, "centre_eV": null, "lower_mark_eV": null, "upper_mark_eV": -2.1}, "In 5s": {"electrons_per_atom": 2.0, "centre_eV": -1.55, "lower_mark_eV": -4.0, "upper_mark_eV": -0.1}, "In 5p": {"electrons_per_atom": 0.7, "centre_eV": null, "lower_mark_eV": null, "upper_mark_eV": -2.1}, "Th 6d": {"electrons_per_atom": 2.0, "centre_eV": null, "lower_mark_eV": null, "upper_mark_eV": -2.0}, "Th 5f": {"electrons_per_atom": 0.6, "centre_eV": -2.08, "lower_mark_eV": -2.8, "upper_mark_eV": -1.0}, "Cl 3p": {"electrons_per_atom": 5.4, "centre_eV": -2.4, "lower_mark_eV": -3.6, "upper_mark_eV": -1.5}}, "shares_within_0.3_eV_of_the_valence_band_top_percent": {"In 5s": 56, "Cl 3p": 35, "Th 6d": 4, "Th 5f": 2, "Tl 6s": 1, "Tl 6p": 1, "the rest": 2}, "shares_within_0.3_eV_of_the_conduction_band_bottom_percent": {"Th 5f": 84, "Tl 6p": 7, "In 5p": 3, "Th 6d": 2, "Cl 3p": 2, "the rest": 3}, "shares_of_the_highest_filled_state_percent": {"In 5s": 47, "Cl 3p": 39, "Tl 6s": 6, "Th 6d": 3, "Th 5f": 3, "the rest": 2}, "shares_of_the_lowest_empty_state_percent": {"Th 5f": 79, "In 5p": 10, "Tl 6p": 7, "Cl 3p": 1, "the rest": 3}}, "structure": {"cell": {"a": 7.817, "c": 11.712}, "sites": [["Tl", "2b", 0, 0, 0], ["In", "2c", "1/3", "2/3", 0.25], ["Th", "2d", "2/3", "1/3", 0.25], ["Cl", "12i", 0.0441, 0.382, 0.6231]], "relaxed_in": "r²SCAN+rVV10", "starting_structure": "a calculated one from the Alexandria database"}, "ground_state": {"method": "r²SCAN+rVV10", "program": "our DFT code", "energy_above_hull_meV_per_atom": 86, "magnetic_order": "none"}, "notes_on_the_results": {"notes": ["Part of Tl 6p lies far down, among the s bands, which pull its lower mark down to −14.4 eV, and can pull its centre too, which comes out at −4.83 eV, so neither is given as a value.", "Part of In 5p lies far down, among the s bands, which pull its lower mark down to −14.4 eV, and can pull its centre too, which comes out at −4.39 eV, so neither is given as a value.", "Part of Th 6d lies far down, among the s bands, which pull its lower mark down to −14.7 eV, and can pull its centre too, which comes out at −4.86 eV, so neither is given as a value."]}, "run_times": {"this_property": ["Our DFT code, r²SCAN+rVV10 single point with density of states (18 atoms, 48 k-points, 320-point k-mesh for the density of states): 18 s on 16 vCPUs (AMD EPYC)."]}}